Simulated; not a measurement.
{"formula": "Mg2ZnAs2", "space_group": "Ibam", "property": "Bader charges", "method": {"name": "r²SCAN, with Bader's analysis of the density", "program": "our DFT code", "known_error": "In our tests on over 100 crystals, our DFT code's and VASP's mean charges of an element differed by 0.01 e in the median, and by about 0.3 e at most, in perchlorates, where our DFT code's match a calculation with all the electrons."}, "notes": ["A Bader charge is not an oxidation state: in a salt it's usually smaller, and in an alloy it also counts how the atoms share the space.", "Our own script averages the atoms' charges, and gives any maximum of the density on a bond between two like atoms of a non-metal or metalloid to those atoms."], "caution": "The crystal's structure or ground state is in some doubt; see the notes after the results.", "structure": {"cell": {"a": 6.477, "b": 11.012, "c": 5.532}, "sites": [["Mg", "8j", 0.1549, 0.368, 0], ["Zn", "4a", 0, 0, 0.25], ["As", "8j", 0.242, 0.1299, 0]], "relaxed_in": "r²SCAN", "starting_structure": "a guess, made by putting other elements into another crystal's structure, and relaxing or resizing it with learned potentials"}, "values": {"mean_charges_e": {"Mg": 1.63, "Zn": 0.34, "As": -1.8}, "mean_basin_volumes_Å3": {"Mg": 6.7, "Zn": 14.7, "As": 35.3}}, "ground_state": {"method": "r²SCAN", "program": "our DFT code", "energy_above_hull_meV_per_atom": 83, "magnetic_order": "none"}, "notes_on_the_results": {"notes": ["The remaining notes are on the crystal's structure and ground state.", "Another structure of this formula, one from the Materials Project in space group P3m1, lies 74 meV per atom below the crystal.", "In r²SCAN, a gap as narrow as this crystal's is often half the real one, or less."]}, "run_times": {"this_property": ["Our DFT code, r²SCAN single point with Bader charges (10 atoms, 240 k-points): 23 s on 4 vCPUs (AMD EPYC)."]}}